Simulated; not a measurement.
{"formula": "YbCo(OH)2Cl2", "space_group": "Pm", "property": "electric field gradients and quadrupole couplings", "method": {"name": "r²SCAN+U+rVV10 (U = 2.3 eV on Co)", "program": "dft", "known_error": "In our tests on 74 crystals, none a known magnet or with a U, 83 quadrupole couplings lay typically 10% from the measured ones, but small ones can be far off, and in four salts with nearly degenerate d orbitals Fe's Mössbauer splittings were mostly 1.6 to 3 times too large."}, "notes": ["The gradients are for atoms at rest. Vzz is the tensor's principal value of largest size. A coupling is the size of eQVzz/h, for the isotope's tabulated quadrupole moment Q (Stone, IAEA, INDC(NDS)-0833, 2021). A site's number counts its element's sites in the structure's order.", "Spin–orbit coupling is left out, which can move the gradients at and beside Yb. In our tests it moved some heavy elements' by next to nothing, and Bi's in Bi₂Se₃ by over half.", "The gradients are those of the magnetic state, whose order, uneven filling of the orbitals or slight distortion can give a site a gradient or an asymmetry that the structure's symmetry forbids. Where it makes a site's atoms differ, the largest is given. An NQR line leaves out the hyperfine field of that order, which would split it.", "Our tests had no ²H. Where water or a CH₃, NH₃ or NH₄ group turns, a measured coupling is an average, and can be far smaller.", "The remaining notes are on the crystal's structure and ground state.", "r²SCAN binds trivalent Yb too weakly, by about 0.6 eV for each Yb atom beyond its usual error, and divalent YbCl₂ by 0.4, in our tests against measurement. It also puts Yb's filled 4f levels too high, which narrows the gap of a compound of divalent Yb or closes it.", "r²SCAN+U+rVV10 can choose the wrong magnetic order, or give one to a crystal that really has none.", "With a U, an order of the d orbitals can distort a crystal far more than it really does."], "caution": "Some of these results are doubtful; see the notes after them.", "structure": {"cell": {"a": 6.688, "b": 3.584, "c": 9.657, "beta": 92.31}, "sites": [["Yb", "1a", 0, 0, 0], ["Yb", "1b", 0.5, 0.5, 0.0015], ["Co", "1a", 0.2757, 0, 0.5648], ["Co", "1b", 0.8479, 0.5, 0.5016], ["O", "1a", 0.6696, 0, 0.9279], ["O", "1a", 0.7236, 0, 0.4521], ["O", "1b", 0.1425, 0.5, 0.4675], ["O", "1b", 0.1743, 0.5, 0.9305], ["H", "1a", 0.6624, 0, 0.8271], ["H", "1a", 0.6735, 0, 0.3571], ["H", "1b", 0.1645, 0.5, 0.3693], ["H", "1b", 0.1691, 0.5, 0.8297], ["Cl", "1a", 0.3423, 0, 0.1858], ["Cl", "1a", 0.9761, 0, 0.7052], ["Cl", "1b", 0.475, 0.5, 0.6895], ["Cl", "1b", 0.8416, 0.5, 0.1814]], "relaxed_in": "r²SCAN+U+rVV10 (U = 2.3 eV on Co)", "starting_structure": "a calculated one from the Open Quantum Materials Database"}, "values": {"sites": {"Yb1": {"Vzz_1e21_V_per_m2": null}, "Yb2": {"Vzz_1e21_V_per_m2": null}, "Co1": {"Vzz_1e21_V_per_m2": -4.67, "asymmetry": 0.28, "isotope": "59Co", "quadrupole_coupling_size_MHz": 47.4, "highest_NQR_line_MHz": 10.1}, "Co2": {"Vzz_1e21_V_per_m2": 3.78, "asymmetry": 0.32, "isotope": "59Co", "quadrupole_coupling_size_MHz": 38.4, "highest_NQR_line_MHz": 8.13}, "O1": {"Vzz_1e21_V_per_m2": 10.6, "asymmetry": 0.06, "isotope": "17O", "quadrupole_coupling_size_MHz": 6.55, "highest_NQR_line_MHz": 1.96}, "O2": {"Vzz_1e21_V_per_m2": 10.8, "asymmetry": 0.97, "isotope": "17O", "quadrupole_coupling_size_MHz": 6.66, "highest_NQR_line_MHz": 1.77}, "O3": {"Vzz_1e21_V_per_m2": 10.3, "asymmetry": 0.07, "isotope": "17O", "quadrupole_coupling_size_MHz": 6.35, "highest_NQR_line_MHz": 1.9}, "O4": {"Vzz_1e21_V_per_m2": 10.5, "asymmetry": 0.05, "isotope": "17O", "quadrupole_coupling_size_MHz": 6.5, "highest_NQR_line_MHz": 1.95}, "H1": {"Vzz_1e21_V_per_m2": 3.94, "asymmetry": 0.01, "isotope": "2H", "quadrupole_coupling_size_MHz": 0.272, "highest_NQR_line_MHz": 0.205}, "H2": {"Vzz_1e21_V_per_m2": 4.41, "asymmetry": 0.06, "isotope": "2H", "quadrupole_coupling_size_MHz": 0.305, "highest_NQR_line_MHz": 0.234}, "H3": {"Vzz_1e21_V_per_m2": 4.36, "asymmetry": 0.01, "isotope": "2H", "quadrupole_coupling_size_MHz": 0.301, "highest_NQR_line_MHz": 0.227}, "H4": {"Vzz_1e21_V_per_m2": 3.95, "asymmetry": 0.0, "isotope": "2H", "quadrupole_coupling_size_MHz": 0.273, "highest_NQR_line_MHz": 0.205}, "Cl1": {"Vzz_1e21_V_per_m2": -1.73, "asymmetry": 0.53, "Vzz_axis": "along b", "isotope": "35Cl", "quadrupole_coupling_size_MHz": 3.42, "highest_NQR_line_MHz": 1.79}, "Cl2": {"Vzz_1e21_V_per_m2": 3.05, "asymmetry": 0.41, "Vzz_axis": "at 37° to the line to its nearest atom, an H", "isotope": "35Cl", "quadrupole_coupling_size_MHz": 6.03, "highest_NQR_line_MHz": 3.1}, "Cl3": {"Vzz_1e21_V_per_m2": -3.09, "asymmetry": 0.3, "Vzz_axis": "towards a neighbouring H", "isotope": "35Cl", "quadrupole_coupling_size_MHz": 6.11, "highest_NQR_line_MHz": 3.1}, "Cl4": {"Vzz_1e21_V_per_m2": -2.02, "asymmetry": 0.8, "Vzz_axis": "along b", "isotope": "35Cl", "quadrupole_coupling_size_MHz": 3.99, "highest_NQR_line_MHz": 2.2}}}, "ground_state": {"method": "r²SCAN+U+rVV10", "program": "dft", "energy_above_hull_meV_per_atom": 125, "magnetic_order": "ferromagnetic", "kind_of_order_is_decided_in_this_method": false}, "notes_on_the_results": {"notes": ["In 10²¹ V/m², Vzz comes out as +15.7 (asymmetry 0.31) at Yb1 and +17.9 (asymmetry 0.35) at Yb2. That isn't given as a value, since the f shell may be partly filled, and this calculation can't be relied on for which of its orbitals are filled.", "By Löwdin's projections, Cl2's p orbital along the axis of Vzz holds 1.82 electrons, and the two across it 1.88 each on average; Cl3's p orbital along the axis of Vzz holds 1.90 electrons, and the two across it 1.84 each on average; Cl4's p orbital along the axis of Vzz holds 1.82 electrons, and the two across it 1.81 each on average. These counts move charge from anions to cations, so they compare only between sites with like neighbours, and to about 0.03 electron. In our tests an imbalance of under 0.2 electron followed the gradient poorly.", "At Co1, Co2, O1, O2, O3, O4, H1, H2, H3 and H4, a coarser mesh of k-points may change the gradient by up to a quarter, or by 0.04 × 10²¹ V/m² where it is small.", "Where the asymmetry is near 1, Vzz's sign and axis say little.", "The remaining notes are on the crystal's structure and ground state.", "The crystal's relaxation began in space group P3m1 with 8 atoms in the primitive cell, and didn't keep that symmetry.", "The lowest calculated mixture of competing phases rests on the fitted energy of Co, with which that metal's compounds are usually off by 0.1 eV for each of its atoms, and seldom by over 0.3. Alloys and other metal-rich compounds of Co are left out in r²SCAN+U+rVV10, and one of them might lower the mixture.", "The magnetic order is undecided, since an order that lay near or below parallel spins in rougher runs has no final run on this structure.", "The electrons with a U may settle in several states, and this is the lowest that a search found in this cell.", "The ground state's Fermi level lies less than 0.1 eV below a gap of about 1.1 eV, with 1 hole between them for every 16 atoms.", "The crystal comes out as a metal with its U, which suits insulators: a U favours moments, and an order of charges or orbitals that would open a gap can be missed."]}, "run_times": {"this_property": ["r²SCAN+U+rVV10 single point with electric field gradients, 2 runs (32 atoms, spin-polarised): 5.4 min (210 k-points) and 56 min (108 k-points) on 16 vCPUs.", "r²SCAN+U+rVV10 single point, with its SCF unconverged (32 atoms, 288 k-points, spin-polarised): 12 min on 16 vCPUs (AMD EPYC).", "r²SCAN+U+rVV10 single point (32 atoms, 288 k-points, spin-polarised): 46 min on 32 vCPUs (Intel Xeon).", "Together these used 44 vCPU-hours."]}}